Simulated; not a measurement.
{"property": "XPS core-level shifts at a defect", "host": "zinc-blende GaP", "formula": "GaP", "space_group": "F-43m", "defect": "a vacancy of P next to an interstitial H", "symbol": "v_P–H_i(0)", "charge": 0, "series": ["Core-level shifts of the host's atoms around an interstitial guest next to a vacancy of P in zinc-blende GaP"], "method": "Every value is calculated by DFT, and not measured, in the plane-wave PAW program VASP 6.6.1. The cell has 216 sites, on a lattice from r²SCAN in our DFT code, with one mean-value k-point, a cutoff of 410 eV, a finer grid for the density than usual and the PAW files Ga_GW, H and P_GW. The Ga that gets a hole has Ga_d_GW instead, whose d shell is in the valence, both with the hole and without, but not in the relaxation or the table of atoms. The start is the lowest state of this charge in an earlier search of many sites, shapes and spins, in r²SCAN and HSE06. Its relaxation is in the meta-GGA r²SCAN, as a closed shell. That state's bonds, charges and core levels are used to choose at most three atoms, within 5.5 Å of the defect. On that structure, r²SCAN, the screened hybrid HSE06 and the GGA PBEsol give each one's binding energy as the difference of two total energies (ΔSCF), without and with a whole core hole. Its electron leaves the cell, the valence electrons relax, and the atoms and the other core electrons are held. The hole has no spin, and there is no spin–orbit coupling. Such an energy holds a constant of the PAW file, so only its shift is given, from a reference in the same supercell. Our own code aligns each cell with the perfect one by its far atoms' core levels, and takes out the potential of a charged defect's images, as Kumagai and Oba's point charges (Phys. Rev. B 89, 195205) in the crystal's calculated static permittivity. Bader charges are from critic2, with the smooth valence density summed in the whole density's basins, so they can differ from all-electron ones. The warm-ups start from neutral atoms' density, which in a charged cell draws a harmless warning from VASP's mixer (BRMIX).", "definitions": "A positive shift is to a higher binding energy. It's that between two peaks of one sample, with one Fermi level, in the limit of few defects. A defect that moves the Fermi level also moves all the peaks together, which isn't counted. A charged defect's own potential is counted, with no screening by free carriers or by a nearby defect of the other sign. The initial-state part is from the Kohn–Sham core level in the ground state, and the screening part is the rest, which is negative where the electrons screen the hole better than at the reference. The final state is the one that an SCF with a closed shell reached, and there are no satellites, widths or intensities. Few atoms lie beside a dilute defect, so a shift doesn't show that its peak could be seen. A small v is a vacancy.", "lab_check": "This method missed its lab check, whose mark was a mean miss of 25%. On 36 shifts of a host's atom with one or two known bonds changed, r²SCAN's mean miss was 0.63 eV, or 56% of the measured shifts' mean size (59% in HSE06 and 52% in PBEsol). Of the 34 that were measured at 0.3 eV or more, it gave 33 the right sign and 1 almost no shift, but it gave the smaller shift of Si–H in silicon the wrong sign. All are lines of O, C, Si, Ge or As, so no metal's line was checked, and none was measured at a lone defect in a bulk crystal. They are of the same bond at a surface, at an interface or in a film, where its strain, screening and charge differ. Our shift was too large in 13 of the 14 where our defect was charged (mostly O–H), and too small in 15 of the 22 where it was neutral. On 6 shifts between two forms of a guest, mostly in heavily doped or implanted samples, r²SCAN's mean miss was 2.55 eV (89%), with every sign right. Most of that miss is from two shifts in SiO₂ between forms of opposite charge, which it made about 2.5 times too large.", "known_error": "In our tests in r²SCAN, a cell about twice as large moved 35 shifts at 16 charged defects by a mean 0.02 eV (1.5% of their mean size) and at most 0.08, and 12 shifts at 6 neutral ones by a mean 0.04 eV (6%) and at most 0.15, at a deep defect in silicon. A cutoff of 600 eV with harder PAW files for the light elements moved 20 shifts by a mean 0.01 eV (0.7%). Like atoms' core levels in the perfect cells differ by up to 0.04 eV, and mostly by under 0.01, so a shift of under 0.1 eV means little. Searching 61 defects again, with three times the random moves, found a lower state at 7 of their 183 stable charges (4%).", "notes": ["Any electrons in the empty site are counted in its neighbours' Bader charges, and can be shared out unevenly among like atoms, so only their sum is reliable.", "H has no core level.", "With one k-point, atoms that should be alike beside a deep defect in silicon can differ in their places and shifts, and the most shifted of them is the one given. This host has shown the same error.", "In our tests on a few gas molecules, the frozen core of this PAW file for P made P 2p shifts about 8% larger than all-electron ΔSCF's in PySCF."], "lines": [{"line": "Ga 2p", "atom": "Ga4", "which": "the Ga whose bonds the defect changes most, or one of several such, which is on or near a site of its own, 2.0 Å from the nearest part of the defect", "neighbours_in_r²SCAN": "3 P at 2.38 to 2.56 Å and 1 Ga at 2.81 Å", "Bader_charge_in_r²SCAN_e": 0.55, "against": "the line of Ga in the perfect crystal", "shift_eV": {"HSE06": -0.24, "PBEsol": -0.27}, "agreement_between_methods": "The three methods agree on the sign. They span 0.05 eV, or 19% of their mean size.", "parts_in_r²SCAN_eV": {"initial_state": -0.17, "screening": -0.12}, "alignment_and_images_included_in_r²SCAN_eV": -0.05, "reference_sites_in_r²SCAN": [{"neighbours": "4 P at 2.36 Å", "Bader_charge_e": 0.8}]}, {"line": "P 2p", "atom": "P15", "which": "of the P at and around the defect, the one with the largest initial-state shift, which is on or near a site of its own, 3.7 Å from the nearest part of the defect", "neighbours_in_r²SCAN": "4 Ga at 2.37 to 2.41 Å", "Bader_charge_in_r²SCAN_e": -0.8, "against": "the line of P in the perfect crystal", "shift_eV": {"r²SCAN": 0.12, "HSE06": 0.13, "PBEsol": 0.09}, "agreement_between_methods": "The three methods don't settle the sign, as at least one is within 0.1 eV of zero. They span 0.04 eV, or 35% of their mean size.", "parts_in_r²SCAN_eV": {"initial_state": 0.19, "screening": -0.07}, "alignment_and_images_included_in_r²SCAN_eV": -0.05, "reference_sites_in_r²SCAN": [{"neighbours": "4 Ga at 2.36 Å", "Bader_charge_e": -0.8}]}, {"line": "Ga 2p", "atom": "Ga3", "which": "of the Ga at and around the defect, the one with the largest initial-state shift, which is on or near a site of its own, 1.9 Å from the nearest part of the defect", "neighbours_in_r²SCAN": "1 H at 1.90 Å and 3 P at 2.32 to 2.41 Å", "Bader_charge_in_r²SCAN_e": 0.81, "against": "the line of Ga in the perfect crystal", "agreement_between_methods": "The three methods agree on the sign. They span 0.15 eV, or 41% of their mean size.", "parts_in_r²SCAN_eV": {"initial_state": 0.4, "screening": -0.04}, "alignment_and_images_included_in_r²SCAN_eV": -0.05, "reference_sites_in_r²SCAN": [{"neighbours": "4 P at 2.36 Å", "Bader_charge_e": 0.8}]}], "structure_in_r²SCAN": {"shape": "One H lies between the sites, with 2 Ga at 1.77 to 1.90 Å. A 4-fold site of P is empty, 1.23 Å from the H. Of the host's other atoms, these have drawn together: Ga–Ga from 3.86 to 2.81 Å.", "largest_force_eV_per_Å": 0.03, "triplet_above_the_closed_shell_at_this_structure_and_k_point_eV": 1.42, "primitive_cell_Å": ["2.7260 -2.7260 0.0000", "-2.7260 0.0000 -2.7260", "2.7260 2.7260 0.0000"], "supercell_matrix": [[-3, -6, -3], [-3, 0, 3], [-3, 0, -3]], "nearest_image_Å": 16.4}, "run_times": ["r²SCAN relaxation in VASP, with core levels and a triplet's single point (216 atoms): 872 s on 16 vCPUs (AMD EPYC).", "r²SCAN relaxation of the perfect cell in VASP, with core levels (216 atoms): 505 s on 16 vCPUs (AMD EPYC).", "r²SCAN single point in VASP, and its Bader charges in critic2, 2 runs (216 atoms): 823 to 836 s each on 16 vCPUs (AMD EPYC, Intel Xeon).", "r²SCAN single points without a core hole and with each, in VASP, from a semilocal warm-up, 5 runs (216 atoms): 912 to 1,320 s each on 16 vCPUs (AMD EPYC, Intel Xeon).", "HSE06 single point without a core hole, in VASP, from a semilocal warm-up, 5 runs (216 atoms): 1,820 to 2,543 s each on 16 vCPUs (AMD EPYC, Intel Xeon).", "HSE06 single point with a core hole, in VASP, from a semilocal warm-up, 5 runs (216 atoms): 1,621 to 2,580 s each on 16 vCPUs (AMD EPYC, Intel Xeon).", "PBEsol single points without a core hole and with each, in VASP, from a semilocal warm-up, 5 runs (216 atoms): 366 to 718 s each on 16 vCPUs (AMD EPYC, Intel Xeon).", "PBEsol single point without a core hole, in VASP, from a semilocal warm-up (216 atoms): 176 s on 16 vCPUs (Intel Xeon)."]}